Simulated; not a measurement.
{"formula": "CaNiGe2", "space_group": "Cmcm", "property": "vacancy", "of": {"defect": "Ge vacancy", "site": ["Ge", "4c", 0, 0.7505, 0.25], "charge": 0}, "method": {"name": "r²SCAN supercell, relaxed in a fixed cell", "program": "dft", "known_error": "In 25 pure metals the vacancy's energy was 0.3 eV from the measured one on average and up to 1.1 eV off; no alloy or metallic compound was checked, and of magnetic compounds only two oxides, whose O vacancies were 0.3 and 0.9 eV too high."}, "notes": ["It is in a supercell of 48 atoms that repeats every 9.3 Å.", "In the compound the chemical potential of Ge is at most its element's, and wherever it is lower, the vacancy costs less by as much.", "An element's sites are numbered in the order in which the structure lists them."], "caution": "The crystal's structure or ground state is in some doubt; see the notes after the results.", "structure": {"cell": {"a": 4.211, "b": 17.066, "c": 4.054}, "sites": [["Ca", "4c", 0, 0.1083, 0.25], ["Ni", "4c", 0, 0.3211, 0.25], ["Ge", "4c", 0, 0.457, 0.25], ["Ge", "4c", 0, 0.7505, 0.25]], "relaxed_in": "r²SCAN", "starting_structure": "a calculated one from the Materials Project"}, "values": {"formation_energy_with_its_atom_put_in_its_element_eV": 1.55, "the_same_with_no_atom_moved_eV": 1.7, "element_as": "Ge (space group Fd-3m)", "change_of_net_moment_muB": 0.0}, "ground_state": {"method": "r²SCAN", "program": "dft", "energy_above_hull_meV_per_atom": 0, "magnetic_order": "none"}, "notes_on_the_results": {"notes": ["Of the sites that DFT relaxed, the cheapest is Ge2.", "Relaxing moves the nearest atoms: 4 Ni by between 0.02 Å inwards and 0.13 Å outwards.", "A learned potential (PET-OMat) gave DFT its first guesses, and found no other low minimum by pushing the atoms around this vacancy. Also relaxed: Ge1, 0.09 eV higher (its largest move is Ni's 0.31 Å).", "The remaining notes are on the crystal's structure and ground state.", "Learned potentials relaxed some other structures of this formula and put them higher, and DFT didn't calculate them, so one may still be lower."]}, "run_times": {"this_property": ["The learned potential PET-OMat, relaxations of a supercell with a vacancy (47 atoms, 2 defect positions): 27 s on 16 vCPUs (AMD EPYC).", "r²SCAN relaxation in a fixed cell, 4 runs (3×3×3 k-mesh): from 48 s to 2.7 min (both of those: 47 atoms, 5 steps) on 16 vCPUs, summing to 7.5 min.", "r²SCAN single point, 6 runs (47 atoms): from 1.9 min (3×3×3 k-mesh, spin-polarised) to 9.1 min (180 k-points) on 16 vCPUs (Intel Xeon), summing to 30 min.", "r²SCAN single point, 6 runs: from 22 s (8 atoms, 162 k-points) to 7.6 min (47 atoms, 3×3×3 k-mesh, spin-polarised) on 4 vCPUs, summing to 20 min.", "Together these used 11 vCPU-hours.", "Its runs, timed or not, include those on the perfect crystal, but not any shared ones behind its element's energy."]}}